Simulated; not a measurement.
{"step": "CO* → C* + O*", "face": "η₂-CuAl(001)", "about": "Part of a network of reactions for the thermal atomic layer deposition of CuAl on itself. The slab was cut from the crystal at rev-vdW-DF2's lattice (a = 12.064, b = 4.085, c = 6.914 Å), and is 11.3 Å thick, with its lowest 70% of atoms held and Al and Cu outermost. That cell is monoclinic, with β = 124.9°. In rev-vdW-DF2 it had the lowest surface energy of 43 endings of 6 low-index faces that aren't polar, each in its smallest cell, at chemical potentials midway between those of the film's equilibria with its two neighbouring solids. In rev-vdW-DF2's tests of this slab with Cl, CO and an adatom, a finer k-mesh than the energies' moved an energy of adsorption by up to 0.02 eV (1.6%), a wider cell (where the site was the same) by 0.01 eV (1.1%), and more held layers by 0.05 eV (3.6%), where the percentages are of those energies' mean size. The film is taken to be this form of the crystal, though it may grow in another, or be amorphous.", "method": "Plane-wave PAW DFT in our DFT code. rev-vdW-DF2 made the structures and vibrations, from starts that learned potentials proposed, and r²SCAN+rVV10, optB88-vdW and RPBE are single points on those structures. optB88-vdW is close kin to rev-vdW-DF2, so their agreement shows little, and RPBE has no dispersion, so it binds large fragments too weakly. A star marks what is adsorbed. Each fragment is alone in its cell on a clean face, where a film that grows is crowded and rough. Energies are electronic, with no zero-point energy unless they say so. The slab is Al60Cu55, with its lowest 80 atoms held, in a cell of 1.23 nm² by 25 Å, with a dipole correction. Its k-mesh is 2×2 shifted for structures and 3×3 shifted for energies, which are extrapolated from a Gaussian smearing of 0.2 eV. Each energy had a search for lower electronic states. rev-vdW-DF2's also tested for a magnet, and the other methods have spin only where it found one. Wavenumbers are with the slab held still, so by the reduced mass the stretch of a bond to one of its atoms is too low, by up to about half where that atom is much the lighter. Reactants and products are each at their lowest found, and apart, from runs that aren't among those timed here. Free molecules and solids were relaxed in rev-vdW-DF2 too, in cells and meshes of their own, and each method has one cutoff for them and the slab. Atoms count as bonded within 1.22 times the sum of their covalent radii plus 0.1 Å, and hollows of different stacking aren't told apart.", "search": "The learned potential PET-MAD began 18 scans and 40 guesses with the bonds half made, and refined the lowest, which it also tried at 24 other places. Another learned potential climbed from 32 copies of the lowest tops. DFT tried 1 of the lowest paths, and a lower one may exist. Moves between sites and conformers are taken to be faster than the step. One calculator jumped between all these structures, which is the likely cause of any warning on its trajectory's energy.", "known_errors": ["Against 15 barriers of small molecules on Ru, Rh, Ir and NiAl, derived from measurements (three are those of functionals that match molecular beams, one of them RPBE), the mean absolute error was 0.41 eV (46% of the mean size) in rev-vdW-DF2, 0.50 (55%) in r²SCAN+rVV10, 0.35 (39%) in optB88-vdW and 0.16 (18%) in RPBE. On average rev-vdW-DF2 put the 7 from the gas 0.56 eV (77%) too low, the 5 splittings on the surface 0.29 eV (31%) too low and the 3 recombinations 0.28 eV (22%) too high. In rev-vdW-DF2, 29 differences between them of over 0.2 eV (0.87 on average) were 58% off, and 86% had the right sign. So rev-vdW-DF2 missed our pass mark (0.2 eV and 25%, with differences under 50% off and 85% right in sign). RPBE met it. Trends between faces are barely tested. No measured case had a halogen, a precursor or a large ligand, or was on Mo or a silicide.", "A random 162 steps were searched again on PET-MAD alone, about three times as hard and from another seed. In rev-vdW-DF2 its top was over 0.1 eV lower (about 14% of a typical barrier) in 24, and that much higher in 11. Only 10 of the lower ones were converged saddles that lead to the products, and those were at most 0.5 eV lower.", "As a test of the program alone, VASP made r²SCAN+rVV10 single points on the same structures for 1099 steps of smaller fragments without spin. Its barriers differed from our DFT code's by a mean 0.004 eV (0.6% of their mean size), and by at most 0.03."], "outcome": "The top is a saddle that was converged on DFT's forces, with a negative curvature along its mode. DFT relaxations from its two sides gave the structures before and after it. Those could stop at 0.05 eV/Å, so either may be a shelf and no true minimum.", "top_above_the_reactants_eV": {"rev-vdW-DF2": 0.89, "r²SCAN+rVV10": 1.05, "optB88-vdW": 0.79, "RPBE": 1.28, "range": "0.49 eV, 49% of their mean size (0.26 eV without RPBE)"}, "top_above_the_free_molecule_eV": {"rev-vdW-DF2": 0.13, "r²SCAN+rVV10": 0.26, "optB88-vdW": -0.01, "RPBE": 0.82, "range": "0.83 eV, 272% of their mean size (0.27 eV without RPBE)", "signs": "too near zero to tell"}, "reaction_energy_eV": {"rev-vdW-DF2": -0.87, "r²SCAN+rVV10": -0.69, "optB88-vdW": -1.06, "RPBE": -0.56, "range": "0.50 eV, 63% of their mean size (0.37 eV without RPBE)", "signs": "agree"}, "rates": {"about": "By transition-state theory, at kT/h over the highest in free energy of the top and the two sides, with no tunnelling, diffusion or count of equivalent paths. Where two fragments meet, a constant is per site, and is to be multiplied by both coverages. The adsorbate's atoms vibrate harmonically on a rigid slab, with imaginary modes and those under 50 cm⁻¹ raised to that, which understates the entropy of what is loosely bound.", "°C": [200, 300, 400], "forward": {"rev-vdW-DF2_zero_point_change_to_the_top_eV": -0.04, "rev-vdW-DF2_prefactor_over_the_top_at_300_°C_per_s": "1.6e+11", "log10_rate_constant_per_s": {"rev-vdW-DF2": [2.1, 3.7, 4.8], "r²SCAN+rVV10": [0.4, 2.3, 3.6], "optB88-vdW": [3.2, 4.6, 5.6], "RPBE": [-2.0, 0.3, 1.9], "range": [5.2, 4.3, 3.7], "range_without_RPBE": [2.8, 2.3, 2.0]}}, "backward": {"rev-vdW-DF2_zero_point_change_to_the_top_eV": -0.01, "rev-vdW-DF2_prefactor_over_the_top_at_300_°C_per_s": "4.5e+12", "log10_rate_constant_per_s": {"rev-vdW-DF2": [-6.0, -2.7, -0.4], "r²SCAN+rVV10": [-5.8, -2.5, -0.3], "optB88-vdW": [-6.9, -3.4, -1.0], "RPBE": [-6.8, -3.4, -1.0], "range": [1.1, 0.9, 0.7], "range_without_RPBE": [1.1, 0.9, 0.7]}}, "from_the_gas": {"about": "Of an ideal gas that is trapped at every collision, and then either leaves or takes this step, on 15 sites a nm².", "collisions_per_site_and_s_at_10_Pa": [15000.0, 14000.0, 13000.0], "log10_chance_per_collision": {"rev-vdW-DF2": [-5.5, -5.2, -5.0], "r²SCAN+rVV10": [-7.0, -6.4, -6.0], "optB88-vdW": [-4.1, -4.0, -4.0], "RPBE": [-13.0, -11.4, -10.2], "range": [8.9, 7.4, 6.2], "range_without_RPBE": [2.9, 2.4, 2.0]}}}, "in_rev-vdW-DF2": {"apart": {"CO*": "C to 1 Al", "C*": "C to 3 Al and 2 Cu", "O*": "O to 2 Al"}, "along_the_path": {"before": {"eV_against_the_top_on_the_structures_mesh": -0.54, "parting_C1–O2_Å": 1.44, "bonded": "C to 2 Al and 2 Cu; O to 2 Al"}, "top": {"eV_against_the_top_on_the_structures_mesh": 0.0, "parting_C1–O2_Å": 2.03, "bonded": "C to 2 Al and 2 Cu; O to 2 Al"}, "after": {"eV_against_the_top_on_the_structures_mesh": -1.72, "parting_C1–O2_Å": 2.86, "bonded": "C to 3 Al and 2 Cu; O to 3 Al"}}, "at_the_top": {"bonds_to_the_slab_Å": {"C1–Cu(s)": [1.9, 2.01], "C1–Al(s)": [1.93, 2.07], "O2–Al(s)": [1.81, 1.84]}, "bader_charge_e": -2.88, "bader_charges_e": {"C1": -1.49, "O2": -1.39}, "work_function_eV": {"clean": 4.09, "with_it": 4.37}, "d_band_centre_of_the_bonded_atoms_when_clean_eV": -3.68, "largest_move_of_a_slab_atom_Å": 0.78, "wavenumbers_cm-1": "268i 356 403 448 495 642", "structure_Å": "C1 0.00 0.00 0.48; O2 -1.71 -0.67 1.33; Cu(s) -0.43 -0.36 -1.45; Al(s) -1.88 0.87 0.35; Al(s) 1.70 -0.84 0.14; Cu(s) 0.63 1.76 0.12; Al(s) -1.67 -2.14 0.27"}}, "notes": ["No barrier was sought between the gas and its adsorbed state."], "notes_on_the_results": {"doubts": ["The top moves an atom of the slab by 0.78 Å, so it doesn't simply lie on the face as that was cut."]}, "run_times": ["a search for a fragment's poses with the learned potential PET-MAD (117 atoms): 279 s on 16 vCPUs (AMD EPYC).", "a search for a step's saddles with the learned potential PET-MAD (117 atoms): 1,298 s on 16 vCPUs (AMD EPYC).", "rev-vdW-DF2 search for a saddle and its ends in our DFT code, with the learned potential PET-MAD choosing the steps (117 atoms): 616 s on 16 vCPUs (AMD EPYC).", "rev-vdW-DF2 relaxation of a slab in our DFT code (115 atoms): 109 s on 16 vCPUs (Intel Xeon).", "rev-vdW-DF2 single point on a slab in our DFT code, with a search for lower electronic states, 3 runs (115 to 117 atoms): 31 to 701 s each on 16 vCPUs (AMD EPYC, Intel Xeon).", "r²SCAN+rVV10 single point on a slab in our DFT code, with a search for lower electronic states, 2 runs (115 to 117 atoms): 373 to 564 s each on 16 vCPUs (Intel Xeon).", "optB88-vdW single point on a slab in our DFT code, with a search for lower electronic states, 2 runs (115 to 117 atoms): 45 to 70 s each on 16 vCPUs (AMD EPYC).", "RPBE single point on a slab in our DFT code, with a search for lower electronic states, 2 runs (115 to 117 atoms): 65 to 67 s each on 16 vCPUs (AMD EPYC).", "searches for saddles and their ends with a learned potential, and not DFT (117 atoms): 14 s on one shared H100.", "rev-vdW-DF2 force constants of an adsorbate by finite differences in our DFT code (117 atoms): 413 s on 16 vCPUs (AMD EPYC)."]}